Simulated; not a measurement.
{"step": "SiHCH3* → SiCH3* + H*", "face": "IrSi(011)", "about": "Part of a network of reactions for the thermal atomic layer deposition of IrSi on itself. The slab was cut from the crystal at rev-vdW-DF2's lattice (a = 5.556, b = 3.295, c = 6.265 Å), and is 7.4 Å thick, with its lowest 50% of atoms held and Si outermost. In rev-vdW-DF2 it had the lowest surface energy, by only 1 to 3%, of 38 endings of 9 low-index faces that aren't polar, each in its smallest cell, at chemical potentials midway between those of the film's equilibria with its two neighbouring solids. In rev-vdW-DF2's tests of this slab with Cl, CO and an adatom, a finer k-mesh than the energies' moved an energy of adsorption by up to 0.03 eV (1.6%), and more held layers by 0.07 eV (4.1%), where the percentages are of those energies' mean size.", "method": "Plane-wave PAW DFT in our DFT code. rev-vdW-DF2 made the structures and vibrations, from starts that learned potentials proposed, and r²SCAN+rVV10, optB88-vdW and RPBE are single points on those structures. optB88-vdW is close kin to rev-vdW-DF2, so their agreement shows little, and RPBE has no dispersion, so it binds large fragments too weakly. A star marks what is adsorbed. Each fragment is alone in its cell on a clean face, where a film that grows is crowded and rough. Energies are electronic, with no zero-point energy unless they say so. The slab is Ir48Si48, with its lowest 48 atoms held, in a cell of 1.57 nm² by 25 Å, with a dipole correction. Its k-mesh is 2×2 shifted for structures and 2×2 shifted for energies, which are extrapolated from a Gaussian smearing of 0.2 eV. Each energy had a search for lower electronic states. rev-vdW-DF2's also tested for a magnet, and the other methods have spin only where it found one. Wavenumbers are with the slab held still, so by the reduced mass the stretch of a bond to one of its atoms is too low, by up to about half where that atom is much the lighter. Reactants and products are each at their lowest found, and apart, from runs that aren't among those timed here. Atoms count as bonded within 1.22 times the sum of their covalent radii plus 0.1 Å, and hollows of different stacking aren't told apart.", "search": "The learned potential PET-MAD began 18 scans and 40 guesses with the bonds half made, and refined the lowest, which it also tried at 24 other places. Another learned potential climbed from 32 copies of the lowest tops. DFT tried 4 of the lowest paths, and a lower one may exist. Moves between sites and conformers are taken to be faster than the step. One calculator jumped between all these structures, which is the likely cause of any warning on its trajectory's energy.", "known_errors": ["Against 15 barriers of small molecules on Ru, Rh, Ir and NiAl, derived from measurements (three are those of functionals that match molecular beams, one of them RPBE), the mean absolute error was 0.41 eV (46% of the mean size) in rev-vdW-DF2, 0.50 (55%) in r²SCAN+rVV10, 0.35 (39%) in optB88-vdW and 0.16 (18%) in RPBE. On average rev-vdW-DF2 put the 7 from the gas 0.56 eV (77%) too low, the 5 splittings on the surface 0.29 eV (31%) too low and the 3 recombinations 0.28 eV (22%) too high. In rev-vdW-DF2, 29 differences between them of over 0.2 eV (0.87 on average) were 58% off, and 86% had the right sign. So rev-vdW-DF2 missed our pass mark (0.2 eV and 25%, with differences under 50% off and 85% right in sign). RPBE met it. Trends between faces are barely tested. No measured case had a halogen, a precursor or a large ligand, or was on Mo or a silicide.", "A random 162 steps were searched again on PET-MAD alone, about three times as hard and from another seed. In rev-vdW-DF2 its top was over 0.1 eV lower (about 14% of a typical barrier) in 24, and that much higher in 11. Only 10 of the lower ones were converged saddles that lead to the products, and those were at most 0.5 eV lower.", "As a test of the program alone, VASP made r²SCAN+rVV10 single points on the same structures for 1099 steps of smaller fragments without spin. Its barriers differed from our DFT code's by a mean 0.004 eV (0.6% of their mean size), and by at most 0.03."], "outcome": "The top is a saddle that was converged on DFT's forces, with a negative curvature along its mode. DFT relaxations from its two sides gave the structures before and after it. Those could stop at 0.05 eV/Å, so either may be a shelf and no true minimum.", "top_above_the_reactants_eV": {"rev-vdW-DF2": 0.45, "r²SCAN+rVV10": 0.53, "optB88-vdW": 0.52, "RPBE": 0.38, "range": "0.15 eV, 32% of their mean size (0.08 eV without RPBE)"}, "reaction_energy_eV": {"rev-vdW-DF2": 0.0, "r²SCAN+rVV10": -0.06, "optB88-vdW": 0.1, "RPBE": -0.11, "range": "0.21 eV, of values near zero (0.16 eV without RPBE)", "signs": "differ"}, "rates": {"about": "By transition-state theory, at kT/h over the highest in free energy of the top and the two sides, with no tunnelling, diffusion or count of equivalent paths. Where two fragments meet, a constant is per site, and is to be multiplied by both coverages. The adsorbate's atoms vibrate harmonically on a rigid slab, with imaginary modes and those under 50 cm⁻¹ raised to that, which understates the entropy of what is loosely bound.", "°C": [200, 300, 400], "forward": {"rev-vdW-DF2_zero_point_change_to_the_top_eV": -0.04, "rev-vdW-DF2_prefactor_over_the_top_at_300_°C_per_s": "3.0e+12", "log10_rate_constant_per_s": {"rev-vdW-DF2": [8.2, 8.9, 9.5], "r²SCAN+rVV10": [7.3, 8.2, 8.9], "optB88-vdW": [7.4, 8.3, 9.0], "RPBE": [8.9, 9.5, 10.0], "range": [1.6, 1.3, 1.1], "range_without_RPBE": [0.9, 0.7, 0.6]}}, "backward": {"rev-vdW-DF2_zero_point_change_to_the_top_eV": -0.01, "rev-vdW-DF2_prefactor_over_the_top_at_300_°C_per_s": "1.5e+12", "log10_rate_constant_per_s": {"rev-vdW-DF2": [7.5, 8.3, 8.9], "r²SCAN+rVV10": [6.1, 7.1, 7.9], "optB88-vdW": [7.9, 8.7, 9.2], "RPBE": [7.1, 7.9, 8.6], "range": [1.8, 1.6, 1.3], "range_without_RPBE": [1.8, 1.6, 1.3]}}}, "in_rev-vdW-DF2": {"apart": {"SiHCH3*": "Si to 2 Ir", "SiCH3*": "Si to 3 Ir and 2 Si", "H*": "H to 1 Ir"}, "along_the_path": {"before": {"eV_against_the_top_on_the_structures_mesh": -0.43, "parting_Si5–H6_Å": 1.5, "bonded": "Si to 2 Ir"}, "top": {"eV_against_the_top_on_the_structures_mesh": 0.0, "parting_Si5–H6_Å": 1.73, "bonded": "Si to 3 Ir and 1 Si; H to 1 Ir"}, "after": {"eV_against_the_top_on_the_structures_mesh": -0.22, "parting_Si5–H6_Å": 2.6, "bonded": "Si to 3 Ir and 2 Si; H to 1 Ir"}}, "at_the_top": {"bonds_to_the_slab_Å": {"Si5–Ir(s)": [2.33, 2.43, 2.72], "Si5–Si(s)": [2.84], "H6–Ir(s)": [1.77]}, "own_bonds_Å": {"C1–H2": 1.1, "C1–H3": 1.1, "C1–H4": 1.1, "C1–Si5": 1.88, "Si5–H6": 1.73}, "bader_charge_e": 0.8, "bader_charges_e": {"C1": -0.72, "H2": 0.03, "H3": 0.04, "H4": 0.04, "Si5": 1.84, "H6": -0.44}, "work_function_eV": {"clean": 4.95, "with_it": 4.56}, "d_band_centre_of_the_bonded_atoms_when_clean_eV": -2.12, "largest_move_of_a_slab_atom_Å": 0.32, "wavenumbers_cm-1": "44 104 136 155 238 304 437 694 728 729 956 1216 1383 1395 1450 2935 3022 3028", "structure_Å": "C1 0.00 0.00 2.84; H2 1.02 -0.24 3.18; H3 -0.38 0.84 3.43; H4 -0.65 -0.87 2.99; Si5 0.03 0.42 1.01; H6 1.02 1.84 1.12; Si(s) -0.07 1.42 -1.64; Ir(s) 0.54 -0.88 -0.84; Ir(s) 2.04 1.70 -0.31; Ir(s) -1.95 0.28 -0.40"}}, "doubts": ["Some of these results are doubtful; see the notes after them."], "notes_on_the_results": {"doubts": ["On a rigid slab the saddle has no imaginary mode, so its lowest one is left out of the rates."]}, "run_times": ["a search for a fragment's poses with the learned potential PET-MAD (102 atoms): 184 s on 16 vCPUs (AMD EPYC).", "a search for a step's saddles with the learned potential PET-MAD (102 atoms): 1,130 s on 16 vCPUs (AMD EPYC).", "rev-vdW-DF2 search for a saddle and its ends in our DFT code, with the learned potential PET-MAD choosing the steps, 2 runs (102 atoms): 454 to 1,110 s each on 16 vCPUs (AMD EPYC).", "rev-vdW-DF2 relaxation of a slab in our DFT code (96 atoms): 55 s on 16 vCPUs (AMD EPYC).", "rev-vdW-DF2 single point on a slab in our DFT code, with a search for lower electronic states, 3 runs (96 to 102 atoms): 29 to 601 s each on 16 vCPUs (AMD EPYC).", "r²SCAN+rVV10 single point on a slab in our DFT code, with a search for lower electronic states, 2 runs (96 to 102 atoms): 116 to 196 s each on 16 vCPUs (AMD EPYC).", "optB88-vdW single point on a slab in our DFT code, with a search for lower electronic states, 2 runs (96 to 102 atoms): 31 to 69 s each on 16 vCPUs (AMD EPYC, Intel Xeon).", "RPBE single point on a slab in our DFT code, with a search for lower electronic states, 2 runs (96 to 102 atoms): 21 to 39 s each on 16 vCPUs (AMD EPYC).", "searches for saddles and their ends with a learned potential, and not DFT (102 atoms): 38 s on one shared H100.", "rev-vdW-DF2 force constants of an adsorbate by finite differences in our DFT code (102 atoms): 718 s on 16 vCPUs (AMD EPYC)."]}